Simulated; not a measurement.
{"material": "amorphous Si₃₃Ge₃₂S₃₅", "nominal_atomic_percent": {"Ge": 32.0, "S": 35.0, "Si": 33.0}, "how_its_cells_were_made": "A learned potential (a NEP) cooled 6 melts of about 100 atoms (starting temperature 1200 K) at 0.7 K/ps, under 0.3 GPa, and another, PET-MAD, annealed them. VASP, in r²SCAN+rVV10 without spin, then relaxed each glass's atoms and volume at 0 K. The melts were cooled under a load, which was chosen to bring six trial glasses near their measured densities. So fast a quench leaves more disorder than a real glass has, and the composition may really crystallise or unmix.", "cell": "Number 1 of 6. One cell's values scatter about the glass's.", "atoms_in_the_cell": {"Ge": 32, "S": 35, "Si": 33}, "structure": {"method": "A learned potential's quench, last relaxed in r²SCAN+rVV10 by our DFT code.", "cubic_cell_side_angstrom": 13.234, "positions_angstrom": {"Ge": [[11.7, 8.82, 4.43], [1.58, 0.05, 5.42], [7.14, 7.66, 10.33], [8.77, 4.62, 1.43], [9.96, 2.22, 1.16], [13.06, 7.82, 9.41], [8.61, 11.58, 0.92], [12.18, 9.85, 10.64], [3.29, 12.78, 13.06], [6.36, 12.89, 4.66], [5.32, 10.29, 4.44], [2.54, 1.78, 12.37], [3.67, 2.01, 9.95], [8.49, 10.01, 2.73], [6.41, 4.87, 2.12], [12.94, 6.8, 5.09], [9.84, 6.05, 3.08], [12.43, 11.03, 1.15], [10.71, 12.83, 1.01], [3.1, 3.21, 1.22], [5.04, 2.92, 2.8], [7.79, 1.52, 10.25], [8.52, 11.56, 4.66], [4.41, 9.78, 11.01], [6.44, 8.79, 2.85], [3.11, 9.18, 1.24], [12.9, 2.18, 8.06], [2.62, 10.49, 12.49], [3.4, 10.78, 3.08], [8.38, 10.56, 11.98], [0.13, 10.08, 3.19], [5.53, 0.55, 2.53]], "S": [[1.46, 0.63, 3.0], [10.86, 3.8, 12.16], [2.02, 3.47, 4.97], [4.32, 5.07, 10.17], [12.44, 10.73, 7.26], [12.97, 7.43, 0.58], [9.78, 12.45, 8.68], [13.11, 13.23, 9.47], [3.94, 0.53, 5.59], [10.57, 2.79, 8.73], [3.06, 5.41, 0.63], [6.69, 11.22, 8.9], [12.66, 3.68, 2.66], [2.56, 10.08, 8.22], [1.51, 6.77, 3.66], [4.82, 3.66, 6.74], [5.55, 1.87, 11.43], [10.76, 3.35, 5.42], [0.36, 3.56, 9.8], [7.49, 4.29, 11.28], [10.69, 12.34, 4.73], [8.44, 6.27, 4.86], [0.25, 1.68, 12.71], [2.21, 5.77, 7.59], [10.65, 6.19, 7.46], [4.73, 6.57, 4.79], [8.85, 10.05, 6.36], [10.77, 13.16, 11.95], [6.73, 1.07, 8.22], [1.39, 6.95, 10.83], [3.45, 12.96, 9.46], [7.36, 1.88, 5.05], [7.83, 4.43, 7.54], [7.89, 1.86, 0.42], [5.59, 8.33, 7.64]], "Si": [[1.1, 8.18, 2.11], [5.47, 13.06, 12.13], [12.88, 13.2, 11.67], [5.13, 5.98, 0.39], [5.98, 5.86, 11.38], [9.39, 7.11, 11.04], [1.45, 2.92, 2.99], [3.35, 12.93, 2.16], [6.42, 9.09, 12.12], [9.9, 4.22, 7.19], [3.95, 8.64, 9.0], [6.62, 6.62, 3.77], [10.28, 9.08, 11.9], [4.04, 2.65, 5.04], [5.09, 11.85, 10.17], [11.66, 11.6, 9.08], [11.69, 4.9, 4.2], [0.86, 7.38, 7.13], [4.47, 8.47, 5.81], [10.85, 10.52, 5.85], [1.72, 10.88, 4.75], [2.98, 6.59, 9.44], [0.33, 11.01, 12.23], [6.93, 13.19, 0.71], [8.14, 12.2, 10.18], [9.14, 5.17, 12.33], [11.61, 4.14, 10.16], [10.22, 8.38, 2.67], [11.35, 8.88, 0.73], [6.75, 2.68, 6.9], [2.23, 9.12, 6.29], [5.3, 8.3, 0.84], [11.09, 6.35, 9.59]]}}, "density": {"method": "The volume that VASP's r²SCAN+rVV10 gave after the learned potential's quench.", "known_error": "It was about 4% under the measured density in 32 chalcogenide glasses and films.", "g_per_cm3": 3.13}, "thermal_conductivity": {"method": "Calculated by the harmonic theory of Allen and Feldman, in r²SCAN+rVV10 without spin, by our plane-wave PAW DFT code. That relaxed the cell's atoms again at its volume, to 0.003 eV/Å, and found its force constants by perturbation theory, at 300 eV and Γ. They were interpolated to 4×4×4 wavevectors. The long-ranged forces of the Born charges are left out in this cell, where the filled and empty levels at that k-point, which may be a defect's, lie within 0.5 eV, and the levels there are smeared by 0.05 eV. A mode's diffusivity sums its couplings to the others by the heat flux, and we gave that sum's delta function a Gaussian's standard deviation of 0.74 meV, which is four spacings of the lower half of the modes. The modes have Bose–Einstein statistics, and the structure is frozen at every temperature. Anharmonicity, the long free paths of sound waves, any electrons' heat and a film's interfaces are left out.", "known_error": "It usually reads low, and it failed its check on changes. For about 35 chalcogenide glasses and films at room temperature, it gave a median of about 0.75 of the measured value, and 0.6 to 1.15 for eight in ten. Most bulk selenides read about 0.7, as did Ge₂Sb₂Te₅, the best-measured film, while one laboratory's films and two Te-rich glasses mostly read high. It followed the changes among bulk Ge–Ga–Se glasses, but among like tellurides it did worse than assuming none. Other temperatures are unchecked, and many such glasses soften or crystallise below 600 K.", "at_300_k_w_per_m_k": 0.276, "along_x_y_and_z_at_300_k_w_per_m_k": [0.293, 0.253, 0.282], "by_temperature_w_per_m_k": {"100 K": 0.216, "150 K": 0.247, "200 K": 0.263, "250 K": 0.271, "300 K": 0.276, "400 K": 0.281, "500 K": 0.284, "600 K": 0.286}}, "run_times": ["r²SCAN+rVV10 relaxation, perturbation theory and Allen–Feldman sums in our DFT code (100 atoms): 391 s on 16 vCPUs (AMD EPYC)."]}